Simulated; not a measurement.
{"property": "formation energy and charge levels of a defect in a 2D semiconductor or insulator", "host": "monolayer PtSe₂ (1T)", "formula": "PtSe2", "defect": "an adatom of In", "symbol": "In_ad", "series": ["Adatoms on monolayer PtSe₂, with what is put in changing", "Monolayers with In as an adatom, with the host changing"], "method": "Plane-wave PAW DFT in our DFT code, on a free-standing monolayer that repeats only in its plane, with no symmetry and no vibrations. r²SCAN+rVV10 made 91 rough relaxations in a cell of 36 sites at one k-point, from different sites, remade bonds, random moves and net spins, and from the lowest neutral shapes among 120 relaxations in the learned potential PET-MAD and in another. r²SCAN+rVV10 relaxed the lowest few at each charge in the main cell of 75 sites at Γ, and HSE06, which has no dispersion here, relaxed the lowest few of those, and each charge's shape at the next. r²SCAN+rVV10 also tried HSE06's lowest. rev-vdW-DF2 relaxed only r²SCAN+rVV10's lowest, or failing that HSE06's. Each of these three functionals has its own lattice, which is held. Forces were brought under 0.025 eV/Å. The charges from −2 to +2 were tried. The screened hybrid is a single point on HSE06's structure. It is r²SCAN with a share of exact exchange that follows the sheet's calculated screening, from 6% at short range to 100% at long range. Spin–orbit coupling is only in the values that name it, which are single points with any moment along the normal. Each listed charge's lowest state in the main cell was tested by our DFT code's search for lower electronic states. A charged cell is corrected to a lone defect by our own form of the dielectric-slab correction (after Komsa and others, Phys. Rev. X 4, 031044), with r²SCAN+rVV10's static polarisabilities and the far atoms' potentials.", "lab_check_and_known_error": "This kind missed its lab check for levels, sites and ionisation energies, and passed it for the type of doping. The levels were measured by tunnelling in Mo and W dichalcogenides on substrates, while these sheets are free, and are themselves uncertain by 0.1 to 0.35 eV. With spin–orbit shifts added, HSE06's one-electron levels missed 21 measured depths by 0.30 eV on average (14% of the gap, against a mark of 10%), mostly by being shallower, and ordered 87% of clearly different pairs rightly. Its charge transition levels missed 12 by 0.29 eV (15%), the screened hybrid's by 0.27 (14%), and both ordered only 55% rightly. HSE06 had the measured type of doping in 24 of 26 cases, and the site, shape or spin in 10 of 14, some of them measured on thicker crystals, and two hosts' ionisation energies missed by 3% on average. Before doubtful measurements were set aside those were 25 of 29, 10 of 15 and, for three hosts, 6%. No formation energy was checked against a measurement. In r²SCAN+rVV10, and mostly in Mo and W dichalcogenides, a cell about twice as large moved formation energies and levels by 0.02 eV on average (under 1% of the mean energy or gap), though a shallow carrier's can move by 0.2. In that functional VASP repeated 49 formation energies to 0.02 eV on average (0.7% of their mean size), and 99 levels to under 0.01 eV (0.3% of the gap). In 59 cases from across this kind, a search with three times the starts found an HSE06 state that was over 0.1 eV lower (4% of a typical gap) at 10 of 195 charges, by up to 0.85 eV, though at none in a Mo or W dichalcogenide.", "definitions": "A defect counts as named while its guests stay near their sites and no other atom leaves its own by most of a bond. Other defects of the same atoms, such as swaps, weren't searched in full. Charge transition levels are thermodynamic, between the lowest shapes and spins found at each charge, and include the weakly screened energy of charging a sheet in vacuum. Of the band gaps, only the screened hybrid's and G₀W₀'s have that energy too, so a level just beyond another method's edge (a negative depth) can be inside a free sheet's gap. The screened hybrid's depths can be a few tenths of an eV too large, as its gap is mostly wider than G₀W₀'s and lacks spin–orbit coupling. A substrate or a dielectric would narrow the gap, and make donors and acceptors shallower. A carrier spreads over the cell if its mean weight on the outer half of the atoms is over 60% of that on all. A charge that is only such a carrier isn't counted, and a method that doesn't hold a charge has no value for its levels. A defect that is positive at mid-gap acts as a donor, and one that is negative as an acceptor, while a neutral one may still be a deep trap. There two charges are given where a level lies within 0.1 eV, and a neutral defect's spread carrier counts as given up. The screening length is 2π times the in-plane polarisability. One-electron levels are Kohn–Sham eigenvalues above that method's valence band, aligned by the far atoms with no charge correction. They're among the ten bands on either side of the last filled one, less those that spread over the cell. Without spin or spin–orbit coupling each holds two electrons. HSE06's solid reservoirs have r²SCAN+rVV10's cells, which are scaled to its own minimum unless they hold layers, chains or molecules. In a limit that is rich in one of the host's elements, the monolayer sets the other's, and no further compound is considered. A method in which the monolayer is unstable against its elements has no such limits. Heights count from the bent sheet, and nearest atoms are in Å from the defect's middle, with z along the normal. Moments are Hirshfeld's. A small v is a vacancy.", "notes": ["HSE06 suits metals poorly, so its formation energies that rest on metallic Pt are less sure, though the levels don't rest on that. In HSE06, r²SCAN+rVV10 and rev-vdW-DF2 that metal has a cohesion of about 4.9, 6.1 and 5.9 eV an atom.", "In_ad(-1) has another spin within 0.05 eV in HSE06, so its spin is undecided.", "At the charge +2, r²SCAN+rVV10 didn't hold a further hole at the defect.", "In r²SCAN+rVV10 the level to the charge -2 lies well inside the conduction band, and isn't listed.", "In the screened hybrid the charge -1 is stable over less than 0.15 eV, which is within the method's error."], "host_values": {"lattice_constants_Å": {"HSE06": [3.692], "r²SCAN+rVV10": [3.684], "rev-vdW-DF2": [3.719]}, "bonds_in_HSE06_Å": {"Pt–Se": [2.5]}, "band_gap_eV": {"HSE06": 1.98, "screened hybrid": 2.47, "r²SCAN+rVV10": 1.57, "rev-vdW-DF2": 1.3, "r²SCAN+rVV10 with spin–orbit coupling": 1.4, "G₀W₀ from r²SCAN, on HSE06's structure": 2.35}, "valence_band_from_the_vacuum_eV": {"HSE06": -6.13, "screened hybrid": -6.44, "r²SCAN+rVV10": -5.95, "rev-vdW-DF2": -5.86, "r²SCAN+rVV10 with spin–orbit coupling": -5.75}, "static_screening_length_in_r²SCAN+rVV10_Å": 45.9, "formation_energy_eV_per_formula_unit": {"HSE06": -1.55, "r²SCAN+rVV10": -1.06, "rev-vdW-DF2": -0.88}}, "formation_energy_when_neutral_eV": {"from solid In (I4/mmm)": {"HSE06": 0.9, "r²SCAN+rVV10": 0.87, "rev-vdW-DF2": 0.68}}, "energy_released_as_the_free_neutral_atom_joins_the_sheet_eV": {"HSE06": 1.41, "r²SCAN+rVV10": 1.78, "rev-vdW-DF2": 1.75}, "charge_with_the_Fermi_level_at_mid_gap": {"HSE06": "+1", "screened hybrid": "+1", "r²SCAN+rVV10": "+1", "rev-vdW-DF2": "+1"}, "charges_stable_within_the_gap": {"HSE06": [1, 0], "screened hybrid": [1, 0, -1]}, "charge_transition_levels": [{"transition": "(+1/0)", "from_the_vacuum_eV": {"HSE06": -4.76, "screened hybrid": -4.84, "r²SCAN+rVV10": -4.88, "rev-vdW-DF2": -4.97, "r²SCAN+rVV10 with spin–orbit coupling": -4.87}, "above_the_valence_band_eV": {"HSE06": 1.37, "screened hybrid": 1.61, "r²SCAN+rVV10": 1.07, "rev-vdW-DF2": 0.89, "r²SCAN+rVV10 with spin–orbit coupling": 0.89}, "below_the_conduction_band_eV": {"HSE06": 0.61, "screened hybrid": 0.87, "r²SCAN+rVV10": 0.5, "rev-vdW-DF2": 0.41, "r²SCAN+rVV10 with spin–orbit coupling": 0.51}}, {"transition": "(0/-1)", "from_the_vacuum_eV": {"HSE06": -4.0, "screened hybrid": -4.07, "r²SCAN+rVV10": -4.12, "rev-vdW-DF2": -4.24, "r²SCAN+rVV10 with spin–orbit coupling": -4.11}, "above_the_valence_band_eV": {"HSE06": 2.13, "screened hybrid": 2.37, "r²SCAN+rVV10": 1.83, "rev-vdW-DF2": 1.62, "r²SCAN+rVV10 with spin–orbit coupling": 1.65}, "below_the_conduction_band_eV": {"HSE06": -0.15, "screened hybrid": 0.1, "r²SCAN+rVV10": -0.26, "rev-vdW-DF2": -0.32, "r²SCAN+rVV10 with spin–orbit coupling": -0.25}}], "agreement_of_the_methods": "HSE06, r²SCAN+rVV10 and rev-vdW-DF2 agree on the sign of the formation energy from the elements, and span 0.22 eV, or 24% of the largest. HSE06, screened hybrid, r²SCAN+rVV10 and rev-vdW-DF2 agree on its charge at mid-gap. From the vacuum, the 4 functionals' (+1/0) levels span 0.21 eV, or 11% of HSE06's gap. From the vacuum, the 4 functionals' (0/-1) levels span 0.24 eV, or 12% of HSE06's gap.", "states": [{"charge": 1, "method": "HSE06", "net_spin_μB": 0, "structure": "One In lies 2.31 Å beyond the sheet's outer plane of atoms, in line with a site of Pt along the normal, with 3 Se at 3.13 Å.", "Bader_charges_e": ["In +0.73"], "one_electron_levels_in_the_gap_eV": {"HSE06": ["1.93 (×3): empty, 57% on Se, 36% on Pt, 7% on In"], "r²SCAN+rVV10 with spin–orbit coupling": ["1.30 (×4): empty", "1.35 (×2): empty"]}, "charge_correction_eV": 0.93, "nearest_atoms": ["In 0.00 0.00 3.63", "Se 0.00 2.14 1.34", "Se -1.85 -1.07 1.34", "Se 1.85 -1.07 1.34", "Pt 0.00 0.00 0.03"], "next_states_found": [{"higher_by_eV": {"HSE06": 0.13}, "net_spin_μB": 0, "structure": "One In lies 2.38 Å beyond the sheet's outer plane of atoms, in line with a site of Se on the sheet's far side along the normal, with 3 Se at 3.19 Å."}]}, {"charge": 0, "method": "HSE06", "net_spin_μB": 1, "structure": "One In lies 2.24 Å beyond the sheet's outer plane of atoms, in line with a site of Pt along the normal, with 2 Se at 2.92 and 3.02 Å.", "largest_moments_μB": ["Pt 0.32", "Se 0.20", "Se 0.10", "In 0.08"], "Bader_charges_e": ["In +0.64"], "one_electron_levels_in_the_gap_eV": {"HSE06": ["1.30: up, filled, 59% on Se, 34% on Pt, 8% on In", "1.95: up, empty, 56% on Se, 36% on Pt, 7% on In", "1.96 (×2): down, empty, 57% on Se, 36% on Pt, 6% on In"], "r²SCAN+rVV10 with spin–orbit coupling": ["1.15: filled", "1.34 (×3): empty", "1.37: empty"]}, "nearest_atoms": ["In 0.00 0.00 3.59", "Se -1.78 -0.89 1.44", "Se 1.84 -0.86 1.35", "Se -0.04 2.37 1.35", "Pt -0.02 0.22 0.05"], "next_states_found": [{"higher_by_eV": {"HSE06": 0.03}, "net_spin_μB": 1, "structure": "One In lies 2.34 Å beyond the sheet's outer plane of atoms, in line with a site of Se on the sheet's far side along the normal, with 3 Se at 3.12 Å."}]}, {"charge": -1, "method": "HSE06", "net_spin_μB": 2, "structure": "One In lies 2.20 Å beyond the sheet's outer plane of atoms, in line with a site of Pt along the normal, with 3 Se at 2.90, 2.98 and 3.12 Å.", "largest_moments_μB": ["Pt 0.33", "Pt 0.32", "Se 0.20", "Se 0.19", "In 0.15", "Se 0.11", "Se 0.11"], "Bader_charges_e": ["In +0.55"], "one_electron_levels_in_the_gap_eV": {"HSE06": ["1.27: up, filled, 60% on Se, 34% on Pt, 6% on In", "1.38: up, filled, 58% on Se, 34% on Pt, 8% on In"], "r²SCAN+rVV10 with spin–orbit coupling": ["1.19 (×2): filled", "1.35: empty", "1.38 (×2): empty"]}, "charge_correction_eV": 0.67, "nearest_atoms": ["In 0.00 0.00 3.56", "Se -1.67 -1.06 1.44", "Se 0.00 2.13 1.47", "Se 1.98 -1.00 1.37", "Pt 0.11 0.06 0.08"], "next_states_found": [{"higher_by_eV": {"HSE06": 0.02}, "net_spin_μB": 0, "structure": "One In lies 2.33 Å beyond the sheet's outer plane of atoms, in line with a site of Se on the sheet's far side along the normal, with 3 Se at 3.06 Å."}]}], "lowest_neutral_shapes_of_the_search": [{"method": "r²SCAN+rVV10, roughly, in the small cell", "above_the_lowest_eV": 0.0, "net_spin_μB": 1, "structure": "One In lies 2.15 Å beyond the sheet's outer plane of atoms, in line with a site of Pt along the normal, with 3 Se at 2.96 (×2) and 3.10 Å."}, {"method": "r²SCAN+rVV10, roughly, in the small cell", "above_the_lowest_eV": 0.07, "net_spin_μB": 1, "structure": "One In lies 2.27 Å beyond the sheet's outer plane of atoms, in line with a site of Se on the sheet's far side along the normal, with 3 Se at 3.02 and 3.08 (×2) Å."}], "run_times": ["r²SCAN+rVV10 single point in our DFT code (36 atoms): 16 s on 4 vCPUs (AMD EPYC).", "r²SCAN+rVV10 rough relaxations of the search, up to eight in turn, in our DFT code, 16 runs (37 atoms): 50 to 5,640 s each on 4 vCPUs (AMD EPYC, Intel Xeon).", "relaxations with a learned potential, and not DFT (37 atoms): 6 s on one shared H100.", "relaxations with the learned potential PET-MAD, and not DFT (37 atoms): 98 s on 16 vCPUs (AMD EPYC).", "r²SCAN+rVV10 single point in our DFT code, 5 runs (75 to 76 atoms): 33 to 143 s each on 16 vCPUs (AMD EPYC, Intel Xeon).", "r²SCAN+rVV10 relaxation in our DFT code, 13 runs (76 atoms): 41 to 2,674 s each on 16 vCPUs (AMD EPYC, Intel Xeon).", "HSE06 single point in our DFT code (75 atoms): 15 s on one H200.", "HSE06 relaxation in our DFT code, 8 runs (76 atoms): 10 to 26 s each on one H200.", "HSE06 search for a lower electronic state in our DFT code, 3 runs (76 atoms): 23 to 33 s each on one H200.", "r²SCAN+rVV10 search for a lower electronic state in our DFT code, 5 runs (76 atoms): 150 to 348 s each on 16 vCPUs (AMD EPYC).", "screened hybrid single point in our DFT code (75 atoms): 23 s on one H200.", "screened hybrid single point with a search for a lower electronic state in our DFT code, 3 runs (76 atoms): 35 to 85 s each on one H200.", "rev-vdW-DF2 single point in our DFT code (75 atoms): 21 s on 16 vCPUs (AMD EPYC).", "rev-vdW-DF2 relaxation with a search for a lower electronic state in our DFT code, 3 runs (76 atoms): 56 to 102 s each on 16 vCPUs (AMD EPYC).", "r²SCAN+rVV10 spin–orbit single point in our DFT code (75 atoms): 12 s on one H100.", "r²SCAN+rVV10 spin–orbit single point with a search for a lower electronic state in our DFT code, 3 runs (76 atoms): 17 to 34 s each on one H200.", "HSE06 search for a lower electronic state in our DFT code, 2 runs (76 atoms): 1,182 to 5,642 s each on 16 vCPUs (AMD EPYC, Intel Xeon)."]}